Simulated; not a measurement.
{"formula": "MgRuO4", "space_group": "P2/c", "property": "lattice thermal conductivity", "of": {"temperature_K": 600}, "method": {"name": "the phonons' Boltzmann equation with three-phonon, four-phonon and isotope scattering but none by spins, and wave-like tunnelling between branches, on forces from r²SCAN", "program": "The DFT code, phono3py 4.13 and FourPhonon 1.3, with our own scripts for the force constants", "known_error": "In our test of r²SCAN near 300 K on 7 crystals with such strongly damped phonons, it was typically a factor of 1.4 from the measured value, and mostly too low. None of those was a metal or a magnet, or held hydrogen."}, "notes": ["The crystal is taken as perfectly ordered, and any mixing of its elements on one kind of site, as in a solid solution, would usually lower the conductivity, and greatly if their masses differ widely.", "The conductivity is a mean over directions, for the perfect lattice as it is at 0 K, whether or not that survives to this temperature.", "The force constants were fitted to the forces in 30 randomly displaced supercells, without the long-range forces of Born charges, for which the crystal's gap in r²SCAN is too narrow.", "The strongest bonds set the cubic forces' share, which says little of a loosely held atom.", "The carriers' medians are weighted by the heat that each mode carries, and that of the free path needn't be the product of the other two. These medians follow whichever modes still carry the heat, so more scattering can raise them.", "The carriers' speed along a direction is only its part that way, and the figures that name no direction are of the mean.", "Branches are counted from the lowest at each wavevector.", "The phonons' mesh has 729 wavevectors, and a listed mode's share of the heat is that of all its equivalent wavevectors together. The modes nearest Γ also stand for the longer waves that the mesh misses, so their shares, and those of the lowest frequencies, depend on the mesh.", "Tunnelling between branches is in the conductivity, and is left out of the shares of the heat and of the medians.", "The grains' walls are taken to scatter every phonon. The values by axis within one grain have the bulk crystal's tunnelling.", "An element's sites are numbered in the order in which the structure lists them.", "The heat capacity and the diffusivity too are the vibrations' alone.", "Wavevectors q are in the reciprocal axes of the conventional cell.", "The remaining notes are on the crystal's structure and ground state.", "r²SCAN can choose the wrong magnetic order, or give one to a crystal that really has none."], "caution": "Some of these results are doubtful; see the notes after them.", "values": {"conductivity_W_per_m_K": 4.1, "conductivity_by_axis_W_per_m_K": {"a": 3.2, "b": 2.8, "c": 6.2}, "isotopically_pure_conductivity_W_per_m_K": 4.1, "conductivity_in_100_nm_grains_W_per_m_K": 3.5, "conductivity_by_axis_within_one_100_nm_grain_W_per_m_K": {"a": 2.7, "b": 2.3, "c": 5.4}, "frequency_below_which_heat_is_carried_in_100_nm_grains_cm-1": {"50%": 102, "90%": 285}, "percent_of_heat_by_the_lowest_three_branches_in_100_nm_grains": 66, "lattice_thermal_diffusivity_mm2_per_s": 1.1, "isochoric_heat_capacity_MJ_per_m3_K": 3.55, "heat_carriers": {"median_free_path_nm": 9.5, "median_speed_km_per_s": 3.3, "median_lifetime_ps": 2.6, "percent_of_heat_capacity_that_carries_half_the_heat": 1.4}, "heat_carriers_along_the_best_direction": {"median_speed_km_per_s": 2.7, "median_lifetime_ps": 2.3, "percent_of_heat_capacity_that_carries_half_the_heat": 1.3}, "heat_carriers_along_the_worst_direction": {"median_speed_km_per_s": 2.3, "median_lifetime_ps": 2.9, "percent_of_heat_capacity_that_carries_half_the_heat": 0.39}, "frequency_below_which_heat_is_carried_cm-1": {"50%": 89, "90%": 271}, "percent_of_heat_by_frequency_cm-1": {"0 to 50": 20, "50 to 100": 36, "100 to 150": 20, "150 to 200": 5, "200 to 250": 7, "250 to 300": 5, "300 to 350": 3, "over 350": 4}, "percent_of_heat_by_branch": {"1": 25, "2": 25, "3": 22, "4": 5, "5": 3, "6": 3, "7 to 36": 18}, "modes_that_carry_the_most_heat": [{"branch": 3, "at": "q = (0, 1/9, 0)", "equivalent_wavevectors": 2, "frequency_cm-1": 46, "speed_km_per_s": 6.7, "lifetime_ps": 16, "percent_of_heat": 3.0}, {"branch": 3, "at": "q = (0, 0, 1/9)", "equivalent_wavevectors": 2, "frequency_cm-1": 57, "speed_km_per_s": 7.6, "lifetime_ps": 10, "percent_of_heat": 2.8}, {"branch": 3, "at": "q = (1/9, 0, 0)", "equivalent_wavevectors": 2, "frequency_cm-1": 51, "speed_km_per_s": 6.3, "lifetime_ps": 9.8, "percent_of_heat": 2.0}, {"branch": 1, "at": "q = (1/9, 1/9, 0)", "equivalent_wavevectors": 4, "frequency_cm-1": 32, "speed_km_per_s": 3.0, "lifetime_ps": 27, "percent_of_heat": 2.0}, {"branch": 3, "at": "q = (0, 1/9, 1/9)", "equivalent_wavevectors": 4, "frequency_cm-1": 69, "speed_km_per_s": 6.7, "lifetime_ps": 4.9, "percent_of_heat": 1.7}, {"branch": 2, "at": "q = (1/9, 1/9, −1/9)", "equivalent_wavevectors": 4, "frequency_cm-1": 47, "speed_km_per_s": 4.0, "lifetime_ps": 11, "percent_of_heat": 1.3}, {"branch": 2, "at": "q = (1/9, 1/9, 0)", "equivalent_wavevectors": 4, "frequency_cm-1": 41, "speed_km_per_s": 4.7, "lifetime_ps": 6.7, "percent_of_heat": 1.2}, {"branch": 2, "at": "q = (0, 1/9, 1/9)", "equivalent_wavevectors": 4, "frequency_cm-1": 42, "speed_km_per_s": 4.5, "lifetime_ps": 7.8, "percent_of_heat": 1.2}], "heat_capacity_weighted_anharmonic_linewidth_percent_of_frequency": 4.5, "cubic_forces_at_classical_thermal_displacements_percent_of_harmonic": 22, "four_phonon_percent_of_heat_carrying_phonons_scattering": 10, "tunnelling_percent_of_conductivity": 14}, "structure": {"cell": {"a": 4.637, "b": 5.502, "c": 5.048, "beta": 92.88}, "sites": [["Mg", "2e", 0, 0.1655, 0.25], ["Ru", "2f", 0.5, 0.6623, 0.25], ["O", "4g", 0.236, 0.1328, 0.6066], ["O", "4g", 0.2881, 0.3834, 0.0701]], "relaxed_in": "r²SCAN", "starting_structure": "a calculated one from the Open Quantum Materials Database"}, "ground_state": {"method": "r²SCAN", "program": "dft", "energy_above_hull_meV_per_atom": 43, "magnetic_order": "antiferromagnetic"}, "notes_on_the_results": {"notes": ["The forces are those of the antiferromagnetic state that was calculated, at 0 K. Its spins then have less symmetry than the crystal, so the fit averages the force constants over their domains, and misses the harmonic forces by 3.9%. Heat that the spins carry is left out, and so is their scattering of phonons. That scattering would lower the lattice's part, above all where the spins are disordered. In our test at 300 K, MnF₂, MnO and MnTe, and NiO and Fe₂O₃ with a U, came out at 0.7 to 1.4 times their measured conductivities, but Cr₂O₃ at 3.4 times.", "The conductivity would be 10% higher without four-phonon scattering, and 1% lower in the relaxation-time approximation.", "Our own correction for the longest sound waves, which phono3py's mesh samples poorly, gives 10% of the conductivity.", "Tunnelling isn't calculated again for the mean values without four-phonon scattering, with one isotope of each element and in grains, but is held at 0.57 W/(m K).", "By the fitted force constants, the lowest optical mode at Γ is 113 cm⁻¹, moving the atoms mostly along a, with 67% of its kinetic energy on Ru and 30% on O (15% on O1 and 15% on O2); and the lowest mode of the waves that double the cell, at q = (0, 1/2, 0), is 47 cm⁻¹, moving the atoms mostly along a, with 64% of its kinetic energy on Ru and 27% on O (15% on O1 and 12% on O2).", "At 600 K its phonons are strongly damped. Heat then also shifts their frequencies, which is left out, and can change the value by a third or more.", "A separate calculation of its harmonic spectrum, by frozen waves, found no imaginary mode at its own wavevectors.", "The remaining notes are on the crystal's structure and ground state.", "In its magnetic order, a distortion shifts atoms by up to 0.07 Å, which is averaged out in the structure that is given.", "Without a U, the gap in r²SCAN of a compound with moments on an open d shell can be several times too narrow.", "The ground state leaves out spin–orbit coupling, which is strong on Ru, and can change or remove the moments, and with them the order and any gap."]}, "run_times": {"this_property": ["Drawing of randomly displaced supercells: 3 s on 4 vCPUs (Intel Xeon).", "r²SCAN single point, 16 runs (spin-polarised): from 4.2 min (240 atoms, 12 k-points) to 12 min (240 atoms, 24 k-points) on 32 vCPUs (AMD EPYC), summing to 1.7 h.", "r²SCAN single point, 18 runs (spin-polarised): from 3.7 min (144 atoms, 18 k-points) to 15 min (192 atoms, 18 k-points) on 16 vCPUs (AMD EPYC), summing to 2.4 h.", "phono3py and FourPhonon, phonon Boltzmann transport with three-phonon scattering and randomly sampled four-phonon processes, after a fit of force constants to given forces (12 atoms, 729 three-phonon q-points): 6.2 min on 16 vCPUs (AMD EPYC).", "Together these used 95 vCPU-hours."]}}